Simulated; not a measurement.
{"formula": "RbNaPtS2", "space_group": "Cmc2_1", "property": "effective masses", "method": {"name": "r²SCAN without spin–orbit coupling or phonons, as the bare bands' conductivity masses, averaged over each edge's carriers at 300 K", "program": "The DFT code and BoltzTraP2 26.3.1", "known_error": "In our tests against HSE06 with spin–orbit coupling, r²SCAN's mean masses were 8% off for the electrons of 12 semiconductors and 13% off for the holes of nine, which were mostly too light."}, "notes": ["A carrier's mass is the harmonic mean over directions.", "The distance to the next band is the least at one k-point, among the states within 0.1 eV of the edge.", "Spin–orbit coupling on its heavy atoms can change the masses markedly.", "Coordinates of k are in the reciprocal axes of the conventional cell.", "The remaining notes are on the crystal's structure and ground state.", "The gap in r²SCAN is typically 20 to 30% too narrow, by our tests."], "structure": {"cell": {"a": 3.626, "b": 11.325, "c": 11.67}, "sites": [["Rb", "4a", 0, 0.1684, 0], ["Na", "4a", 0, 0.4308, 0.2148], ["Pt", "4a", 0, 0.137, 0.3271], ["S", "4a", 0, 0.2761, 0.7262], ["S", "4a", 0, 0.4467, 0.9296]], "relaxed_in": "r²SCAN", "starting_structure": "a calculated one, made by putting other elements into a structure from the Materials Project or the Crystallography Open Database and relaxing it with the learned potential PET-OMat"}, "values": {"electron_mass_mₑ": 0.77, "electron_masses_by_direction_mₑ": {"along a": 0.32, "along c": 1.4, "along b": 11}, "electron_density_of_states_mass_mₑ": 3.2, "effective_density_of_conduction_states_at_300_K_per_cm3": 1.5e+20, "conduction_bottom_at": "near k = (0.26, 0.47, 0)", "distance_to_the_next_conduction_band_eV": 0.18, "hole_mass_mₑ": 1.3, "hole_masses_by_direction_mₑ": {"along a": 0.52, "along c": 3.2, "along b": 18}, "hole_density_of_states_mass_mₑ": 4.2, "effective_density_of_valence_states_at_300_K_per_cm3": 2.2e+20, "valence_top_at": "near k = (0.48, 0, 0)", "distance_to_the_next_valence_band_eV": 0.0}, "ground_state": {"method": "r²SCAN", "program": "dft", "energy_above_hull_meV_per_atom": 32, "magnetic_order": "none"}, "run_times": {"this_property": ["r²SCAN single point with band energies, 2 runs (10 atoms, 48 k-points): 9 s (bands at 2 k-points) and 24 s (bands at 54 k-points) on 4 vCPUs (Intel Xeon).", "r²SCAN single point with band energies, 5 runs (10 atoms, 48 k-points): from 7 s (bands at 270 k-points) to 19 s (bands at 243 k-points) on 16 vCPUs, summing to 73 s.", "BoltzTraP2, band interpolation and Boltzmann transport (10 atoms, 4 bands, 784 irreducible k-points): 17 s on 4 vCPUs (AMD EPYC).", "Together these used 23 vCPU-minutes."]}}